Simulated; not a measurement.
{"material": "amorphous Sc₀.₉Hf₀.₁O₁.₅₅ on GaN", "family": "amorphous insulators on GaN and silicon carbide", "design": {"channel": "GaN", "host": "Sc", "guest": "Hf", "share": 0.1, "nitrogen": 0}, "what": "one cell of amorphous Sc₀.₉Hf₀.₁O₁.₅₅", "formula": "Hf4Sc36O62", "method": "Quenched from the melt with the learned potential PET-MAD, which also gave the vibrations, and relaxed with its cell in r²SCAN (our DFT code). The gap with vibrations is from one snapshot, so its difference from the gap at rest is noisy. A gap is at Γ. It passes over one filled level for every 20 anions, and up to as many empty ones that are spread over fewer than ten atoms. Our DFT code is version 0.2.0, and VASP is version 6.6.1, in our patched build r10. PET-MAD gives forces in two ways, as the gradient of its energy and by a quicker direct prediction, which needn't agree with it. This cell was quenched with the gradient, and the glasses in the method's own check against measurements with the direct forces. The optical permittivity is from r²SCAN in VASP.", "check_against_measurements": {"summary": "Barriers for holes were compared with 18 photoemission values from three groups, mostly of simple oxides on GaN. A change of insulator within one group's values was 0.63 eV off, against 1.03 eV for predicting no change, but among the metal oxides alone it was hardly better than predicting no change. Barriers for electrons failed the same check (1.6 eV off, no better than no change), and oxynitrides, the interface's own dipole and the other properties are unchecked.", "properties": {"barrier for holes": {"bar": "missed, with an error in a change of 0.63 eV, where 0.5 was allowed and predicting no change gives 1.03", "least_change_taken_as_resolved": "0.65 eV"}}, "failed": {"barrier for electrons": "an error in a change of 1.63 eV, against a bar of 0.50 and 1.60 for predicting no change"}}, "known_limit": "Against 12 measured cases on GaN and SiC, ten of this method's conduction edges were within about 0.8 eV, as often high as low. MgO's was about 3 eV too low, and that of an oxide of Al and Ti 1.5 eV too high. So a change in the barrier for electrons between insulators was no better than predicting none.", "caveats": ["By our own rule, a cell is partly crystallised if its cations' strongest Bragg peak is over half a perfect crystal's. Glassy ones have 0.15 to 0.4 of it, and some lie between.", "The hybrid's gaps of these glasses can miss those of real films by about 2 eV either way. Silica's is 9.9 eV against a measured 8.9 (Afanas'ev and Stesmans, 2000), and MgO's barriers on GaN are 2.3 eV for holes and 0.1 for electrons, against a measured 1.2 and 2.8 (Supardan and colleagues, 2019)."], "quench_ps": 14.1, "partly_crystallised": false, "density_g_cm3": 4.458, "optical_permittivity_zz": 4.271, "gap_ev": {"r2scan": 4.262, "hse06": 5.49, "dielectric_dependent_pbe0": 6.096, "dielectric_dependent_pbe0_with_vibrations": 5.671}, "cations": {"Hf": {"anions_around": 6.5, "median_bond_angstrom": 2.107}, "Sc": {"anions_around": 6.028, "median_bond_angstrom": 2.108}}, "largest_force_left_ev_angstrom": 0.025, "structure_from_learned_potential": {"lattice_angstrom": [[10.744, 0.0, 0.0], [0.0, 10.744, 0.0], [0.0, 0.0, 10.744]], "sites_fractional": [["O", 0.3788, 0.4854, 0.6885], ["Sc", 0.0169, 0.1353, 0.623], ["Sc", 0.5522, 0.168, 0.5199], ["O", 0.9445, 0.1264, 0.4506], ["Sc", 0.4849, 0.3189, 0.7831], ["O", 0.1687, 0.2076, 0.5179], ["O", 0.7918, 0.5268, 0.8412], ["Sc", 0.7795, 0.4096, 0.5396], ["O", 0.2676, 0.7353, 0.8379], ["O", 0.5224, 0.7325, 0.699], ["Sc", 0.7715, 0.1962, 0.7673], ["O", 0.9684, 0.5694, 0.1605], ["O", 0.5339, 0.7004, 0.9564], ["O", 0.6178, 0.8393, 0.4192], ["Sc", 0.7562, 0.7097, 0.467], ["Sc", 0.4465, 0.5549, 0.0452], ["O", 0.1062, 0.2566, 0.9774], ["O", 0.6545, 0.5614, 0.5411], ["Sc", 0.963, 0.4196, 0.7795], ["O", 0.141, 0.6733, 0.6386], ["O", 0.8043, 0.3153, 0.1231], ["Sc", 0.2203, 0.8369, 0.4103], ["O", 0.3884, 0.7413, 0.4689], ["Sc", 0.4281, 0.835, 0.8571], ["O", 0.1509, 0.9398, 0.5448], ["O", 0.8692, 0.2979, 0.8953], ["O", 0.6761, 0.5275, 0.0955], ["O", 0.4003, 0.2292, 0.6303], ["O", 0.9351, 0.6927, 0.4417], ["O", 0.8575, 0.0483, 0.6811], ["Sc", 0.7124, 0.3981, 0.965], ["Sc", 0.4979, 0.8833, 0.5722], ["Sc", 0.6308, 0.6268, 0.8153], ["O", 0.5487, 0.4694, 0.8791], ["O", 0.9024, 0.2879, 0.6537], ["O", 0.0524, 0.5652, 0.8763], ["O", 0.4584, 0.5949, 0.2444], ["Sc", 0.0491, 0.2932, 0.3808], ["O", 0.0732, 0.0138, 0.0367], ["Sc", 0.9557, 0.7417, 0.261], ["Sc", 0.2806, 0.3196, 0.0664], ["O", 0.3269, 0.9544, 0.9757], ["O", 0.0664, 0.7681, 0.0619], ["O", 0.3568, 0.9255, 0.6985], ["O", 0.2805, 0.6908, 0.1115], ["Sc", 0.484, 0.7708, 0.2953], ["Hf", 0.9371, 0.1881, 0.0443], ["O", 0.774, 0.7691, 0.8901], ["Sc", 0.2849, 0.075, 0.6033], ["Sc", 0.9783, 0.0376, 0.2918], ["Sc", 0.9397, 0.8917, 0.9757], ["O", 0.3429, 0.8966, 0.2607], ["Sc", 0.5167, 0.419, 0.2993], ["Sc", 0.8175, 0.4833, 0.2348], ["O", 0.7861, 0.8032, 0.6397], ["Sc", 0.6943, 0.209, 0.2485], ["O", 0.3091, 0.1453, 0.1358], ["O", 0.4907, 0.2379, 0.3507], ["Sc", 0.9007, 0.691, 0.757], ["Sc", 0.0455, 0.5675, 0.5052], ["O", 0.1962, 0.4512, 0.1741], ["O", 0.0041, 0.8364, 0.8062], ["O", 0.4001, 0.4658, 0.4422], ["O", 0.1025, 0.8998, 0.2699], ["Sc", 0.7043, 0.7144, 0.0803], ["Sc", 0.7315, 0.9282, 0.7874], ["O", 0.8404, 0.0508, 0.9218], ["O", 0.9185, 0.4241, 0.4057], ["Hf", 0.2254, 0.5618, 0.7783], ["O", 0.4532, 0.3796, 0.1249], ["Sc", 0.1658, 0.8476, 0.7155], ["Sc", 0.4144, 0.0873, 0.2698], ["Sc", 0.4711, 0.5944, 0.563], ["Hf", 0.1248, 0.5863, 0.0546], ["Sc", 0.5001, 0.0991, 0.9829], ["Sc", 0.7146, 0.9398, 0.2444], ["O", 0.1377, 0.4152, 0.6894], ["O", 0.8581, 0.9013, 0.3657], ["O", 0.6873, 0.0936, 0.3964], ["O", 0.1655, 0.437, 0.4281], ["Sc", 0.7883, 0.9897, 0.5164], ["O", 0.6922, 0.3782, 0.3475], ["O", 0.0332, 0.2072, 0.2209], ["Sc", 0.2051, 0.1059, 0.9238], ["O", 0.8401, 0.8388, 0.1293], ["O", 0.8296, 0.0834, 0.1833], ["O", 0.15, 0.074, 0.7505], ["O", 0.3672, 0.219, 0.9013], ["Hf", 0.2166, 0.874, 0.1119], ["O", 0.59, 0.8315, 0.1613], ["O", 0.15, 0.6746, 0.3554], ["O", 0.5705, 0.9628, 0.88], ["O", 0.4141, 0.0274, 0.4686], ["Sc", 0.2751, 0.3635, 0.5629], ["O", 0.65, 0.2917, 0.6386], ["O", 0.6254, 0.0145, 0.6296], ["Sc", 0.2715, 0.5482, 0.3117], ["O", 0.5725, 0.0869, 0.1604], ["O", 0.2822, 0.493, 0.9509], ["O", 0.9055, 0.537, 0.6355], ["O", 0.6199, 0.2301, 0.8905], ["O", 0.7628, 0.6603, 0.2787]]}, "structure_after_r2scan": {"lattice_angstrom": [[10.697, 0.017, -0.013], [0.017, 10.888, 0.277], [-0.013, 0.277, 10.639]], "sites_fractional": [["O", 0.3792, 0.4829, 0.688], ["Sc", 0.0119, 0.1278, 0.6332], ["Sc", 0.5525, 0.1652, 0.5224], ["O", 0.9412, 0.1204, 0.4582], ["Sc", 0.4909, 0.3196, 0.7803], ["O", 0.1613, 0.2117, 0.5316], ["O", 0.7925, 0.5308, 0.8422], ["Sc", 0.777, 0.4085, 0.5414], ["O", 0.2622, 0.7363, 0.8419], ["O", 0.5196, 0.7303, 0.6942], ["Sc", 0.7785, 0.1946, 0.7865], ["O", 0.9692, 0.5701, 0.1539], ["O", 0.532, 0.7005, 0.9547], ["O", 0.6107, 0.8352, 0.409], ["Sc", 0.7615, 0.7127, 0.4629], ["Sc", 0.4455, 0.5557, 0.0448], ["O", 0.1103, 0.259, 0.9738], ["O", 0.6567, 0.5607, 0.5385], ["Sc", 0.9643, 0.4232, 0.7795], ["O", 0.1576, 0.6886, 0.6185], ["O", 0.8092, 0.3184, 0.1314], ["Sc", 0.205, 0.8164, 0.4272], ["O", 0.3846, 0.7367, 0.4653], ["Sc", 0.4243, 0.8382, 0.8602], ["O", 0.1468, 0.9463, 0.5422], ["O", 0.8697, 0.3078, 0.9034], ["O", 0.6762, 0.5281, 0.0971], ["O", 0.4006, 0.227, 0.6305], ["O", 0.9429, 0.6957, 0.4405], ["O", 0.8452, 0.0455, 0.6901], ["Sc", 0.7122, 0.4014, 0.9689], ["Sc", 0.4904, 0.8778, 0.5612], ["Sc", 0.6283, 0.6282, 0.8148], ["O", 0.5494, 0.4693, 0.8775], ["O", 0.9086, 0.285, 0.6632], ["O", 0.0532, 0.5712, 0.8673], ["O", 0.4618, 0.593, 0.2418], ["Sc", 0.0468, 0.2902, 0.3872], ["O", 0.0805, 0.0136, 0.043], ["Sc", 0.9577, 0.7382, 0.2534], ["Sc", 0.2809, 0.3229, 0.0614], ["O", 0.3284, 0.9539, 0.978], ["O", 0.0656, 0.7715, 0.0633], ["O", 0.355, 0.922, 0.6955], ["O", 0.2829, 0.6918, 0.1126], ["Sc", 0.4766, 0.7691, 0.2871], ["Hf", 0.9418, 0.1937, 0.0521], ["O", 0.7677, 0.7665, 0.8872], ["Sc", 0.2835, 0.0758, 0.6013], ["Sc", 0.9811, 0.0329, 0.3017], ["Sc", 0.9437, 0.9017, 0.9732], ["O", 0.3385, 0.8982, 0.2652], ["Sc", 0.5195, 0.4178, 0.3002], ["Sc", 0.8198, 0.4833, 0.2354], ["O", 0.7846, 0.8022, 0.6344], ["Sc", 0.6934, 0.2087, 0.2508], ["O", 0.3146, 0.1458, 0.1282], ["O", 0.493, 0.236, 0.3462], ["Sc", 0.8967, 0.6901, 0.761], ["Sc", 0.0486, 0.5606, 0.5048], ["O", 0.1963, 0.4521, 0.1657], ["O", 0.9989, 0.8359, 0.8053], ["O", 0.4024, 0.4621, 0.443], ["O", 0.0967, 0.8901, 0.2759], ["Sc", 0.703, 0.7163, 0.079], ["Sc", 0.718, 0.9202, 0.7746], ["O", 0.8557, 0.0691, 0.9309], ["O", 0.9202, 0.4261, 0.4095], ["Hf", 0.2286, 0.5701, 0.7699], ["O", 0.4531, 0.3812, 0.1258], ["Sc", 0.1634, 0.8533, 0.7176], ["Sc", 0.4144, 0.0861, 0.2717], ["Sc", 0.4734, 0.5913, 0.5582], ["Hf", 0.1266, 0.5942, 0.0471], ["Sc", 0.5009, 0.098, 0.9846], ["Sc", 0.7121, 0.9394, 0.2383], ["O", 0.1348, 0.4354, 0.6777], ["O", 0.8515, 0.899, 0.3682], ["O", 0.6864, 0.0941, 0.3998], ["O", 0.1666, 0.4307, 0.4229], ["Sc", 0.7894, 0.9888, 0.5168], ["O", 0.6949, 0.3736, 0.3538], ["O", 0.0417, 0.203, 0.2297], ["Sc", 0.2095, 0.1087, 0.928], ["O", 0.8379, 0.8433, 0.1234], ["O", 0.8335, 0.0852, 0.1891], ["O", 0.1511, 0.0633, 0.7568], ["O", 0.3701, 0.2221, 0.8976], ["Hf", 0.2156, 0.8736, 0.1183], ["O", 0.5882, 0.8325, 0.1539], ["O", 0.1492, 0.6638, 0.3461], ["O", 0.5684, 0.9666, 0.878], ["O", 0.4112, 0.0331, 0.468], ["Sc", 0.2752, 0.3642, 0.5656], ["O", 0.6509, 0.2853, 0.6431], ["O", 0.6181, 0.0, 0.6211], ["Sc", 0.2719, 0.5426, 0.3038], ["O", 0.575, 0.0834, 0.1643], ["O", 0.284, 0.4987, 0.9453], ["O", 0.9033, 0.5402, 0.6347], ["O", 0.6228, 0.2316, 0.9005], ["O", 0.7685, 0.6592, 0.2764]]}, "run_times": ["r²SCAN and HSE06 on the channel's crystal in our DFT code (4 atoms): 11 s on 16 vCPUs (Intel Xeon).", "melt and quench of the insulator on the channel with PET-MAD, 10 runs (284 atoms): 845 to 1,725 s each on 16 vCPUs (AMD EPYC, Intel Xeon).", "r²SCAN relaxation of the stack in our DFT code, 10 runs (374 atoms): 488 to 938 s each on 16 vCPUs (Intel Xeon).", "melt, quench and vibrations of the glass with PET-MAD, on its energy's gradient, 6 runs (102 atoms): 3,216 to 3,422 s each on 4 vCPUs (AMD EPYC).", "r²SCAN relaxation of the glass in our DFT code, 6 runs (102 atoms): 99 to 364 s each on 16 vCPUs (AMD EPYC, Intel Xeon).", "levels of the glass in our DFT code, once with HSE06 and twice with dielectric-dependent PBE0, 6 runs (102 atoms): 212 to 529 s each on 16 vCPUs (AMD EPYC, Intel Xeon)."]}